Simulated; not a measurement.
{"formula": "ScAm2TaO6", "space_group": "P2_1/c", "property": "refractive index and optical absorption", "method": {"name": "r²SCAN by independent particles, moved to HSE06's gap, without excitons, local fields, phonons or spin–orbit coupling", "program": "dft", "known_error": "In our test on PbTe, whose gap spin–orbit coupling nearly closes, this method falsely made it a solar cell of 28% efficiency."}, "notes": ["Spin–orbit coupling, which is left out, splits a partly filled f shell, and may change the gap and this spectrum markedly.", "The onsets share the error of HSE06's gap. We have no test on such magnets, and in our tests on four magnetic dioxides of actinides HSE06 missed the measured gap by 0.3 eV on average.", "The remaining notes are on the crystal's structure and ground state.", "Rough estimates, from structures that learned potentials relaxed, put some other structures of this formula higher, and DFT didn't calculate them.", "Nearly all the compounds of Am from which the hull is built are copies of like elements' compounds, so a missing competing phase is likelier than usual.", "A partly filled 5f shell has several states in r²SCAN, and a calculation can end in one that is up to 0.1 eV per atom above the lowest, with another gap and another ranking of the magnetic orders. In our tests against measurement, r²SCAN bound trivalent americium too weakly, by about 0.8 eV for each Am atom, and tetravalent by 0.4. So it can make americium divalent where it really isn't.", "The ground state's moments on americium are the spins alone, without the orbital moments that spin–orbit coupling brings. In trivalent americium, the usual kind, the orbital moment cancels the spin, so americium may really have no moment.", "r²SCAN puts the filled 5f levels of americium too high and the empty ones too low, so the real gap may be much wider than r²SCAN's, as it was by 1.5 to 2 eV in our tests of three dioxides.", "With spin–orbit coupling a gap in r²SCAN is usually too narrow, so it needn't be nearer the real one than the gap without.", "r²SCAN can choose the wrong magnetic order, or give one to a crystal that really has none."], "caution": "Some of these results are doubtful; see the notes after them.", "values": {"refractive_index_at_long_wavelengths": 2.81, "electronic_permittivity": 7.9, "refractive_index_at_589_nm": 3.22, "refractive_index_at_589_nm_by_polarisation": {"along b": 3.23, "at 56° from a": 3.16, "at 21° from c": 3.26}, "birefringence_at_long_wavelengths": 0.094, "birefringence_at_589_nm": 0.103, "abbe_number": null, "onset_of_direct_absorption_at_1_per_μm_eV": 1.34, "onset_above_band_gap_eV": 0.1, "onset_of_direct_absorption_at_10_per_μm_eV": 1.59, "direct_absorption_at_589_nm_per_μm": 32, "efficiency_of_an_ideal_solar_cell_0.5_μm_thick_by_direct_absorption_percent": 30.3}, "structure": {"cell": {"a": 5.676, "b": 5.73, "c": 9.826, "beta": 125.2}, "sites": [["Sc", "2a", 0, 0, 0], ["Am", "4e", 0.2613, 0.0387, 0.7497], ["Ta", "2d", 0.5, 0, 0.5], ["O", "4e", 0.178, 0.016, 0.2568], ["O", "4e", 0.2668, 0.7136, 0.0411], ["O", "4e", 0.3318, 0.2258, 0.0437]], "relaxed_in": "r²SCAN", "starting_structure": "a guess, made by putting other elements into another crystal's structure, with its cell estimated from like compounds, by learned potentials and a fit to DFT's volumes"}, "ground_state": {"method": "r²SCAN", "program": "dft", "energy_above_hull_meV_per_atom": 0, "magnetic_order": "antiferromagnetic"}, "notes_on_the_results": {"notes": ["Spin–orbit coupling takes much of r²SCAN's gap, so this spectrum, which lacks it, may be far from the real one.", "Every transition is moved up by 0.86 eV, which makes the least direct gap 1.30 eV, as in HSE06. The band gap in HSE06 is 1.24 eV, and without phonons nothing is absorbed between the two.", "The transition across r²SCAN's least direct gap, at Γ, is weak: its Kane energy 2|p|²/m is 0.06 eV, as a mean over polarisations. That is summed over the 3 transitions within about 0.03 eV of the lowest. No transition at that point up to 3.0 eV higher has a mean Kane energy of 1 eV.", "The polarisations' onsets lie close together: their spread, from where one reaches 1 per μm to where all do, is 0.05 eV.", "Up to 8 eV, the mean ε₂, smoothed by 0.1 eV, has peaks of 9.6 at 2.2 eV, 3.1 at 3.4 eV and 2.0 at 4.5 eV.", "Light of 589 nm lies above the direct gap, so the index there is the real part of a complex one, which we haven't tested and which can change fast with the wavelength. The mean index doesn't rise from 656 nm to 486, where it is 3.34 and 1.91, so it has no Abbe number.", "Sunlight (AM1.5G) offers 38.3 mA/cm² above the band gap of 1.24 eV, of which a film 500 nm thick on a mirror, with no reflection at its front, absorbs 35.0 by direct transitions. With only the radiative loss of a perfect absorber with that gap, a film's efficiency would be 30.3%. That is as uncertain as the absorption near the edge.", "The shift exceeds the gap that it corrects, so the strength of the absorption near the edge is uncertain. Where that absorption is strong, the index is uncertain too, even at long wavelengths. In a magnet one shift for all transitions is crude, and those within an ion's own shell, which colour many such crystals, are missing. With Am, spin–orbit coupling could lower the edge by anything from almost nothing to about 1.2 eV, and no value from this spectrum is corrected for that. If p, d or f levels of Am form a band edge, spin–orbit coupling mixes them, which can brighten a weak or forbidden transition, though not one that parity forbids. r²SCAN misplaces the f levels of Am, so the transitions from or to them are unreliable."]}, "run_times": {"this_property": ["HSE06 single point with band energies (20 atoms, 36 k-points, bands at 7 k-points, spin-polarised): 8.4 min on 16 vCPUs (Intel Xeon).", "PBEsol+U single point (20 atoms, 12 k-points, spin-polarised): 24 s on 4 vCPUs (Intel Xeon).", "HSE06 single point (20 atoms, 36 k-points, spin-polarised): 5.9 min on 16 vCPUs (Intel Xeon).", "r²SCAN single point with independent-particle optics, 2 runs (20 atoms, 150 k-points, spin-polarised): 1.8 min (1 k-point for the optics, 92 empty bands) and 18 min (126 empty bands, k·p interpolation between the k-points) on 16 vCPUs (Intel Xeon).", "Together these used 9.2 vCPU-hours."]}}